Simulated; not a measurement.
{"formula": "BN", "space_group": "P6_3/mmc", "property": "a dopant's or impurity's charge states, levels and formation energy", "of": {"defect": "Zn on B's site"}, "series": ["Guests on B's site in BN (P6_3/mmc)", "Zn on B's site in different crystals"], "results": {"r²SCAN+rVV10": {"method": {"name": "r²SCAN+rVV10 supercell at one k-point, searched from several starting structures in PBEsol, corrected for its size, and set against HSE06's band edges, with the energies of the states that are stable or nearly so from a larger supercell of 200 atoms", "program": "VASP 6.6.1 for the supercells and the alignment of the band edges, and our DFT code for the host's permittivities, gap in HSE06 and competing phases, with our own scripts for the search, the relaxations and the size correction", "known_error": "As it's run here, 23 levels of single acceptors were 0.20 eV from measured ones on average, or 48% of their mean depth, and mostly too deep. It gave no value for 1 more, which may be the harder ones. The tests of the method as it's run here weren't blind: the calculation, and our rules for which values count, were refined after results on those cases had been seen, though nothing was fitted to them. With earlier builds and no larger supercell, a blind test missed our pass mark on 15 acceptors, whose depths were 0.20 eV from measured ones on average (75% of the mean depth), and mostly too large. Localised holes have come out as much as 0.8 eV too deep, which for Zn in Ga₂O₃ was 108% of the measured depth. Formation energies were checked only for 8 interstitial 3d metals in Si, and were 0.43 eV (16%) from measured ones on average, and mostly too low.", "formation_energies": "They are VASP's, all lowered by 0.10 eV, which is our DFT code's difference from it on single points at a charge of −1, each with its own elements. That is because VASP's PAW files here are lighter."}, "values": {"host_band_gap_in_HSE06_eV": 5.51, "stable_charges": [1, 0, -1], "transition_levels": [{"charges": "+1/0", "above_valence_band_eV": null, "below_conduction_band_eV": null}, {"charges": "0/-1", "rests_on": "the carrier's orbital in the distorted cell without it, which avoids self-interaction", "above_valence_band_eV": 2.54, "below_conduction_band_eV": 2.97, "kind": "hole localised at the defect"}], "formation_energy_with_fermi_level_at_valence_band_top_eV": {"+1": null, "0": 4.63, "-1": 7.17, "-2": 13.04, "-3": 18.67}, "formation_energy_with_fermi_level_in_mid_gap_eV": 4.42, "growth_for_these_energies": {"favours_the_defect": "most", "chemical_potentials_from_elements_at_0_K_eV": {"Zn": 0.0, "B": -1.77}, "in_equilibrium_with": ["N₂ gas at 1000 K and 1 bar", "elemental Zn"]}, "unpaired_electrons": {"+1": 2, "0": 1, "-1": 0}, "capture_of_a_carrier": {"charge_before": 0, "captures": "electron", "zero_phonon_line_eV": 2.97, "relaxation_energy_eV": 0.52, "mean_phonon_energy_meV": 120, "huang_rhys_factor": null, "classical_barrier_to_nonradiative_capture_eV": 2.89, "emission_peak_if_radiative_eV": 2.45, "emission_width_at_300_K_eV": 0.59}}, "bader_charges": {"method": "Bader's partition of r²SCAN+rVV10's density in our DFT code, on VASP's structures and spins, in units of e. They are usually much smaller than formal charges.", "by_the_cell's_charge": {"+1": {"guest": 1.23, "atom_that_it_replaces": 2.31, "nearest_neighbours": [{"element": "N", "count": 4, "mean_charge": -1.91, "in_the_perfect_crystal": -2.31}]}, "−1": {"guest": 1.15, "atom_that_it_replaces": 2.31, "nearest_neighbours": [{"element": "N", "count": 4, "mean_charge": -2.19, "in_the_perfect_crystal": -2.31}]}}}, "second_code": {"method": "Our DFT code repeated the stable states in r²SCAN+rVV10 as single points on VASP's structures and spins, with its own PAW files and its own energies of the elements. It then searched each for a lower electronic state, with the spin free and the atoms held. The structures, the band edges, any change in a larger supercell and any hydrogen-like estimate are taken from the first calculation, so those aren't checked. For a localised carrier only the closed shell at its structure was repeated, since its energy is taken from that.", "levels_above_valence_band": {"(0/−1)": {"VASP_eV": 2.54, "dft_eV": 2.51, "difference_as_percent_of_the_gap": -0.5}}, "formation_energy_from_the_elements_in_mid_gap": {"VASP_eV": 6.29, "dft_eV": 6.19, "difference_as_percent": -1.6}, "search_by_charge": {"+1": "It found no state more than 0.05 eV lower.", "−1": "It found no state more than 0.05 eV lower."}}}, "HSE06": {"method": {"name": "HSE06 supercell at one k-point, with the atoms relaxed from where r²SCAN+rVV10 left them after a search in PBEsol, and corrected for its size, with r²SCAN+rVV10's changes of energy in a larger supercell of 200 atoms", "program": "Our DFT code, after the semilocal runs in VASP 6.6.1, with our own scripts for the search, the relaxations and the size correction", "known_error": "As it's run here, 22 levels of single acceptors were 0.12 eV from measured ones on average, or 29% of their mean depth. It gave no value for 2 more, which may be the harder ones. The tests of the method as it's run here weren't blind: the calculation, and our rules for which values count, were refined after results on those cases had been seen, though nothing was fitted to them. It usually binds a localised hole less deeply than the study in r²SCAN does."}, "values": {"host_band_gap_eV": 5.51, "stable_charges": null, "transition_levels": [{"charges": "+1/0", "above_valence_band_eV": null, "below_conduction_band_eV": null}, {"charges": "0/-1", "above_valence_band_eV": 1.92, "below_conduction_band_eV": 3.6}], "capture_of_a_carrier": {"charge_before": 0, "captures": "electron", "zero_phonon_line_eV": 3.6, "relaxation_energy_eV": 0.59, "mean_phonon_energy_meV": 129, "huang_rhys_factor": null, "classical_barrier_to_nonradiative_capture_eV": 3.81, "emission_peak_if_radiative_eV": 3.01, "emission_width_at_300_K_eV": 0.66}}}, "DD-RSH-CAM": {"method": {"name": "DD-RSH-CAM supercell at one k-point, with the atoms relaxed from where r²SCAN+rVV10 left them after a search in PBEsol, and corrected for its size, with r²SCAN+rVV10's changes of energy in a larger supercell of 200 atoms", "program": "Our DFT code, after the semilocal runs in VASP 6.6.1, with our own scripts for the search, the relaxations and the size correction", "known_error": "As it's run here, 20 levels of single acceptors were 0.53 eV from measured ones on average, or 122% of their mean depth, and mostly too deep. We count that as a miss. It gave no value for 4 more, which may be the harder ones. The tests of the method as it's run here weren't blind: the calculation, and our rules for which values count, were refined after results on those cases had been seen, though nothing was fitted to them. Localised holes have come out over 1 eV too deep, which for Li in MgO is over 150% of the measured depth."}, "values": {"host_band_gap_eV": 6.73, "stable_charges": null, "transition_levels": [{"charges": "+1/0", "above_valence_band_eV": null, "below_conduction_band_eV": null}, {"charges": "0/-1", "above_valence_band_eV": 2.58, "below_conduction_band_eV": 4.15}], "capture_of_a_carrier": {"charge_before": 0, "captures": "electron", "zero_phonon_line_eV": 4.15, "relaxation_energy_eV": 0.73, "mean_phonon_energy_meV": 130, "huang_rhys_factor": 5.6, "classical_barrier_to_nonradiative_capture_eV": 3.99, "emission_peak_if_radiative_eV": 3.42, "emission_width_at_300_K_eV": 0.73}}}}, "agreement": "This defect has no settled list of stable charges in HSE06 or DD-RSH-CAM, so the functionals aren't compared on those, or on whether it has donor or acceptor levels. The one level that can be compared is (0/−1): r²SCAN+rVV10, HSE06 and DD-RSH-CAM put it 46%, 35% and 38% of the way up their gaps, and differ by 11% of the gap. Levels that aren't settled in r²SCAN+rVV10, HSE06 and DD-RSH-CAM are left out of this comparison, and may differ more. These results aren't independent: the hybrids start from r²SCAN+rVV10's structures and spins, or from each other's, and try no other charge, and r²SCAN+rVV10 takes HSE06's band edges.", "formation_energy_from_the_elements_in_mid_gap": {"about": "The guest comes from its element at 0 K, and any atom that it replaces returns to its own, so no compound limits their chemical potentials. The Fermi level is in the middle of HSE06's gap, and each method has its own lowest charge there. The elements have r²SCAN's structures and magnetic orders in each method, but for weak moments and moves worth under 0.05 eV, and any change that r²SCAN found in a larger supercell is added in each. Unless it's noted otherwise, the r²SCAN and rev-vdW-DF2 values are VASP's, shifted by our DFT code's difference from it on single points in r²SCAN. The HSE06 value comes from the same code and supercells as its levels, with no dispersion forces. The rev-vdW-DF2 value comes from single points in VASP on r²SCAN's structures and spins, at each charge within 0.5 eV of the lowest in r²SCAN. HSE06's and rev-vdW-DF2's formation energies haven't been checked against measurements.", "r²SCAN+rVV10": {"program": "VASP, shifted towards our DFT code", "charge": -1, "energy_eV": 6.19}, "HSE06": {"no_value": "It isn't settled in this method."}, "rev-vdW-DF2": {"program": "VASP, shifted towards our DFT code", "charge": -1, "energy_eV": 6.13}, "agreement": {"on_the_sign": "they agree", "spread_eV": 0.06, "spread_as_percent_of_the_mean_size": 1}}, "explaining_quantities": {"about": "These are for the first supercell, and the charges that came out stable, except those whose energy is only an estimate. Each functional relaxes from the last one's structure, and stops once it's predicted to gain under 8 meV more (16 in r²SCAN, after its first step), so distances may be a few hundredths of an Å off its own minimum, or still the last one's. One k-point can split bonds that should be equal, by as much as 6% for a soft centre in a narrow gap, and so a splitting of that size doesn't show a real distortion. A guest's move off its site may be false too. Orbitals are Kohn–Sham ones at the supercell's one k-point, which misses the band edges, and count from that functional's own valence-band top with no correction for the cell's charge, so they aren't transition levels. The nearest atoms needn't all be bonded.", "host_band_edges_on_r²SCAN+rVV10's_structure_with_the_mean_potentials_aligned": {"r²SCAN+rVV10": {"valence_band_top_eV": 0.0, "conduction_band_bottom_eV": 4.76}, "HSE06": {"valence_band_top_eV": -0.55, "conduction_band_bottom_eV": 4.96}}, "host_static_permittivity_in_r²SCAN_principal_values": [3.2, 6.3, 6.3], "r²SCAN+rVV10": {"moments_and_shares": "within VASP's atomic spheres", "nearest_atoms_of_the_replaced_atom_Å": {"N": [1.44, 1.44, 1.44]}, "by_charge": {"+1": {"is_settled": false, "nearest_atoms_Å": {"N": [1.91, 1.91, 1.92, 2.05]}, "guest_off_its_site_Å": 1.26, "largest_move_of_a_host_atom_Å": 0.26, "the_cell's_moment_μB": 2, "moment_on_the_guest_μB": 0.09, "highest_filled_orbital": {"eV": -0.07, "percent_on_the_guest": 4}, "lowest_empty_orbital": {"eV": 0.84, "percent_on_the_guest": 9}}, "0": {"nearest_atoms_Å": {"N": [1.85, 1.88, 1.89, 2.14]}, "guest_off_its_site_Å": 1.16, "largest_move_of_a_host_atom_Å": 0.49, "percent_of_the_trapped_carrier_on_the_guest": 16}, "-1": {"nearest_atoms_Å": {"N": [1.84, 1.84, 1.84, 2.19]}, "guest_off_its_site_Å": 1.17, "largest_move_of_a_host_atom_Å": 0.47, "the_cell's_moment_μB": 0, "highest_filled_orbital": {"eV": 1.24, "percent_on_the_guest": 22}, "lowest_empty_orbital": {"eV": 5.07, "percent_on_the_guest": 2}}}}, "HSE06": {"moments_and_shares": "Hirshfeld's and Voronoi's, in our DFT code", "nearest_atoms_of_the_replaced_atom_Å": {"N": [1.44, 1.44, 1.44]}, "by_charge": {"+1": {"is_settled": false, "nearest_atoms_Å": {"N": [1.92, 1.92, 1.92, 2.05]}, "guest_off_its_site_Å": 1.25, "largest_move_of_a_host_atom_Å": 0.24, "the_cell's_moment_μB": 2, "moment_on_the_guest_μB": 0.11, "highest_filled_orbital": {"eV": -0.03, "percent_on_the_guest": 2}, "lowest_empty_orbital": {"eV": 1.59, "percent_on_the_guest": 5}}, "0": {"is_settled": false, "nearest_atoms_Å": {"N": [1.85, 1.86, 1.92, 2.13]}, "guest_off_its_site_Å": 1.15, "largest_move_of_a_host_atom_Å": 0.32, "the_cell's_moment_μB": 1, "moment_on_the_guest_μB": 0.08, "highest_filled_orbital": {"eV": 0.76, "percent_on_the_guest": 8}, "lowest_empty_orbital": {"eV": 1.96, "percent_on_the_guest": 8}}, "-1": {"is_settled": false, "nearest_atoms_Å": {"N": [1.83, 1.83, 1.83, 2.24]}, "guest_off_its_site_Å": 1.09, "largest_move_of_a_host_atom_Å": 0.44, "the_cell's_moment_μB": 0, "highest_filled_orbital": {"eV": 1.04, "percent_on_the_guest": 12}, "lowest_empty_orbital": {"eV": 5.82, "percent_on_the_guest": 1}}}}, "DD-RSH-CAM": {"moments_and_shares": "Hirshfeld's and Voronoi's, in our DFT code", "nearest_atoms_of_the_replaced_atom_Å": {"N": [1.44, 1.44, 1.44]}, "by_charge": {"+1": {"is_settled": false, "nearest_atoms_Å": {"N": [1.94, 1.94, 1.94, 2.05]}, "guest_off_its_site_Å": 1.24, "largest_move_of_a_host_atom_Å": 0.22, "the_cell's_moment_μB": 2, "moment_on_the_guest_μB": 0.07, "highest_filled_orbital": {"eV": 0.2, "percent_on_the_guest": 3}, "lowest_empty_orbital": {"eV": 3.08, "percent_on_the_guest": 4}}, "0": {"is_settled": false, "nearest_atoms_Å": {"N": [1.86, 1.87, 1.94, 2.13]}, "guest_off_its_site_Å": 1.13, "largest_move_of_a_host_atom_Å": 0.25, "the_cell's_moment_μB": 1, "moment_on_the_guest_μB": 0.05, "highest_filled_orbital": {"eV": 0.71, "percent_on_the_guest": 5}, "lowest_empty_orbital": {"eV": 3.51, "percent_on_the_guest": 6}}, "-1": {"is_settled": false, "nearest_atoms_Å": {"N": [1.84, 1.84, 1.85, 2.24]}, "guest_off_its_site_Å": 1.03, "largest_move_of_a_host_atom_Å": 0.34, "the_cell's_moment_μB": 0, "highest_filled_orbital": {"eV": 0.97, "percent_on_the_guest": 7}, "lowest_empty_orbital": {"eV": 7.02, "percent_on_the_guest": 1}}}}}, "structure": {"host": {"relaxed_in": "r²SCAN+rVV10", "relaxed_by": "our DFT code", "cell": {"a": 2.501, "c": 6.529}, "sites": [["B", "2c", "1/3", "2/3", 0.25], ["N", "2d", "1/3", "2/3", 0.75]], "starting_structure": "a measured one from the Crystallography Open Database"}, "defect_in_r²SCAN+rVV10": {"supercell_vectors_Å": [[3.751, -6.497, 6.529], [-7.502, 0.0, 6.529], [-5.001, -8.662, 0.0]], "the_16_nearest_atoms_from_the_guest_by_charge_Å": {"+1, not settled": [["N", 0.0, 1.59, -1.06], ["N", -1.37, -0.79, -1.08], ["N", 1.39, -0.8, -1.05], ["N", 0.01, 0.0, 2.05], ["B", -1.27, -0.74, 2.14], ["B", 0.01, 1.48, 2.14], ["B", 1.29, -0.74, 2.14], ["B", -2.53, 0.01, -1.27], ["B", -1.27, 2.2, -1.26], ["B", -1.25, -2.19, -1.3], ["B", 1.28, 2.19, -1.29], ["B", 1.27, -2.21, -1.28], ["B", 2.55, 0.01, -1.27], ["N", -2.5, 1.45, -1.28], ["N", 0.01, -2.89, -1.32], ["N", 2.51, 1.45, -1.31]], "0": [["N", -0.01, 1.71, 0.72], ["N", 1.35, -0.78, 1.05], ["N", -1.35, -0.77, 1.07], ["N", 0.0, 0.04, -2.14], ["B", 1.27, -0.69, -2.21], ["B", -1.28, -0.69, -2.22], ["B", 0.0, 1.52, -2.22], ["B", 2.5, 0.04, 1.13], ["B", -2.51, 0.07, 1.14], ["B", 1.22, 2.26, 1.05], ["B", 1.27, -2.18, 1.18], ["B", -1.26, -2.16, 1.23], ["B", -1.24, 2.28, 1.03], ["N", 2.48, 1.49, 1.11], ["N", -2.49, 1.51, 1.09], ["N", 0.0, -2.88, 1.23]], "-1": [["N", 1.44, -0.83, 0.78], ["N", -1.45, -0.84, 0.76], ["N", 0.0, 1.67, 0.76], ["N", 0.0, 0.0, -2.19], ["B", 1.27, -0.73, -2.2], ["B", -1.27, -0.73, -2.21], ["B", 0.0, 1.46, -2.22], ["B", 1.3, -2.19, 1.05], ["B", -2.55, -0.03, 1.04], ["B", 2.54, -0.03, 1.06], ["B", -1.25, 2.22, 1.05], ["B", -1.3, -2.18, 1.07], ["B", 1.24, 2.22, 1.08], ["N", -2.5, 1.44, 1.05], ["N", 0.0, -2.89, 1.08], ["N", 2.5, 1.44, 1.09]]}}}, "notes": {"on all the methods": ["Charges from +1 to −3 were calculated, in a supercell of 96 atoms whose images lie 9.9 Å apart. There, at one mean-value k-point, away from Γ, VASP relaxed 59 defect structures with PBEsol, and then, with r²SCAN+rVV10, the best at each charge that the defect held. A relaxation stops, often at its first step in the second functional, once it is predicted to gain under 4 meV more in the first or 8 meV in the second (16 after its first step), and that gain is counted. One that runs out of steps may have up to 50 meV left. The size correction (after Kumagai and Oba) uses a static permittivity of 3.2 to 6.3 by axis. Of the structures in PBEsol, 36 began from random distortions, at charges of +1, 0, −1, −2 and −3, and six of these came to no usable end. Where PBEsol left other forms near the best there, the lowest few were relaxed in r²SCAN+rVV10 too. Last, four in PBEsol began from the best structure of a nearby charge. That stage found no clearly lower state that is counted.", "Each layer's mean position in its plane was held, since in a supercell one defect can make whole layers slide, as it couldn't in a large crystal.", "Only the nearest neighbours are listed, so longer bonds may be left out.", "Every value leaves out spin–orbit coupling, which in r²SCAN+rVV10 hardly changes the host's gap.", "The host was relaxed with its symmetry kept. On a coarser k-mesh that both codes took, VASP's gap with the supercell's PAW files differs from our DFT code's in HSE06 by −0.008 eV (−0.1%), and in DD-RSH-CAM by −0.008 eV (−0.1%).", "DD-RSH-CAM's share of exact exchange comes from the electronic permittivity in r²SCAN, and wasn't made self-consistent. Fitted to the screening in the random-phase approximation on r²SCAN's bands, its inverse range is 1.42 Å⁻¹.", "The search can still miss a lower structure. In 91 settled defects of a random sample, twelve further random starting structures at each charge that they held lowered the least energy at some Fermi level by over 0.1 eV in 11, in r²SCAN's first supercell. The median of those falls was 0.4 eV (17% of the gap), and the largest 1.9 eV. Counting unstable charges too, 27 of 424 states fell by over 0.1 eV. This record's values include no such further random structures.", "To scale any error here, 0.1 eV is 1.8% of this crystal's gap in HSE06. The tests and other runs of ours that the methods' notes cite mostly used earlier builds of the programs."], "on r²SCAN+rVV10": ["Aligned by the mean electrostatic potential, HSE06's valence-band top lies 0.55 eV below r²SCAN+rVV10's, and its conduction-band bottom 0.21 eV above r²SCAN+rVV10's, whose gap is 4.76 eV with the supercell's settings. Unless it is said below, a deep level stays put while those edges move, so its depth changes by that edge's shift.", "With r²SCAN+rVV10, VASP also relaxed the states that are stable or nearly so in a larger supercell, of 200 atoms whose images lie 12.5 Å apart, and corrected them likewise. That changed their energies by −0.07 eV at +1, −0.07 eV at 0 with the hole trapped and +0.04 eV at −1. The results include those changes, while the structures are the first cell's. Any other charge takes the change of the nearest one that was repeated without a trapped carrier. Counting from the valence-band top, the first cell alone gave (+1/0) unsettled at 0.66 eV; (0/−1) at 2.44 eV. A still larger cell might move (0/−1) by up to as much again, either way.", "At the level (0/−1) the hole is localised on a pair of N that were 2.90 Å apart. Its energy is taken from the orbital that it empties, in the distorted cell with that orbital filled, since r²SCAN would spread it out, and moves with the valence-band top from r²SCAN to HSE06.", "At a charge of −1, it has 4 N at 1.84 to 2.19 Å, where B had 3 N at 1.44 Å, and lies 1.2 Å off the site. At a charge of +1, with two unpaired electrons and 72% of the atoms' spin on three N, it has 4 N at 1.91 to 2.05 Å, where B had 3 N at 1.44 Å, and lies 1.3 Å off the site. At a charge of 0 the defect has the localised hole. It is shared by two N, which close from 2.90 to 2.70 Å and hold 34% and 27% of its orbital.", "At a charge of −3 it or the atoms near it can rearrange, but the best such structure that was found misses being stable by 0.47 eV where it comes nearest: it has 3 N at 1.94 to 2.21 Å and 2 B at 2.15 to 2.37 Å, where B had 3 N at 1.44 Å and 1 B at 2.50 Å, and lies 0.9 Å off the site, and one N atom has moved 1.1 Å off its site.", "At a charge of 0 the defect can capture an electron from the conduction-band bottom, which frees 2.97 eV. The atoms then move, by 2.4 amu^½ Å in mass-weighted distance, and give 0.52 eV to phonons, so the emission peaks at 2.45 eV. That relaxation includes its change of +0.03 eV from the first supercell to the larger one in r²SCAN+rVV10, since that cell changed the two charges' energies unequally. Of the first supercell's 0.49 eV, 0.14 eV is the correction for the cell's size, mostly for the ions' polarisation beyond it. The motion and its forces are only those within the cell. By the forces that set off that motion, the phonons' mean energy is 120 meV. That makes the band 0.59 eV wide at half its height in the cold, and 0.59 eV at 300 K. The two states' parabolas cross 2.9 eV up, which is the classical barrier to capture without light. Any error in HSE06's gap passes into these energies. Stiff modes rule the phonons' mean energy, and far softer ones the atoms' motion, so that Huang–Rhys factor can't be trusted. In our tests of an earlier version of this method in GaN, emission peaks were 0.15 to 0.9 eV too low, or 4 to 26% of its gap.", "At a charge of +1 the second hole comes out 1.88 eV less deep than the first, but from plain r²SCAN, which tends to spread such carriers. So that charge may well lie lower, and its energy and levels aren't settled.", "These numbers aren't settled, and are only for information. With the Fermi level at the valence-band top, the formation energy came out at 3.97 eV at a charge of +1. Counted from the valence-band top, the runs put the level (+1/0) at 0.66 eV.", "N₂ is taken as no richer than at 1000 K and 1 bar, and all else is at 0 K.", "The supercell's shape and volume were held, and the strain around this Zn reaches its images, so the formation energies may be too high or too low.", "The size correction reaches 3.2 eV in the first supercell, so the energy at a charge of −3 is less sure. HSE06 often makes so wide a gap too narrow, by a few tenths of an eV or, in the widest, by over 2 eV, so levels may lie further from one edge or both than is given, and one just inside the true gap may be missed. The edges' error also passes into the formation energies of charged states, and of those with a shallow or localised carrier.", "The chemical potentials rest on energies at 0 K in r²SCAN+rVV10, by our DFT code, of the elements, the host and any competing phases, each relaxed within its symmetry and searched for lower magnetic states in small cells. Those phases were picked from lists of known and predicted crystals by earlier calculations and learned potentials' estimates, so one may have been missed. Unmeasured cells that seem to be only the host with a little of the guest weren't counted."], "on HSE06": ["Our DFT code then relaxed the perfect cell and six of the defect's structures in HSE06, on the same lattice but without dispersion forces. The perfect cell's atoms hardly moved. The valence-band top is the perfect cell's highest level, moved by HSE06's step from its k-point to the true top, and the gap of 5.5 eV is HSE06's by our DFT code.", "The study in r²SCAN has these doubts. At a charge of +1 the second hole comes out 1.88 eV less deep than the first, but from plain r²SCAN, which tends to spread such carriers. So that charge may well lie lower, and its energy and levels aren't settled. The hybrid started only from its structures, so a level beside a charge of +1 isn't settled here either.", "At each structure's end our DFT code searched for a lower electronic state, with the net spin free. The atoms were held in that search, so it can miss a state that is lower only once they have moved. For the states that count it found none more than 0.03 eV lower.", "With r²SCAN+rVV10, VASP also relaxed the states that are stable or nearly so in a larger supercell, of 200 atoms whose images lie 12.5 Å apart, and corrected them likewise. That changed their energies by −0.07 eV at +1, −0.07 eV at 0 and +0.04 eV at −1. HSE06 wasn't run in that cell, and its energies at those charges are given the same changes. A still larger cell might move a level by up to as much again, either way. Any other charge takes the change of the nearest one that was repeated without a trapped carrier. Where its own hole is spread and not trapped, that state takes the change of the one without it.", "As the Fermi level rises through the gap, the defect's charge seems to go from +1 to 0, then −1. (+1/0) isn't settled, and came out 0.84 eV above the valence-band top and 4.68 eV below the conduction-band bottom. (0/−1) lies 1.92 eV above the valence-band top and 3.60 eV below the conduction-band bottom.", "Counting from the valence-band top, the study from r²SCAN+rVV10's energies, in the same gap, has (+1/0) unsettled at 0.66 eV; (0/−1) at 2.54 eV. That study's energy at a charge of 0 isn't plain r²SCAN's, whose self-interaction tends to spread a carrier. The trapped hole's energy is taken from its orbital, as calculated in the same structure without that carrier. Not all of that study's levels are settled.", "At a charge of −1, it has 3 N at 1.83 Å, where B had 3 N at 1.44 Å, and lies 1.1 Å off the site. At a charge of 0, with one unpaired electron and 52% of the atoms' spin on one N, it has 4 N at 1.85 to 2.13 Å, where B had 3 N at 1.44 Å, and lies 1.1 Å off the site. At a charge of +1, with two unpaired electrons and 70% of the atoms' spin on three N, it has 4 N at 1.92 to 2.05 Å, where B had 3 N at 1.44 Å, and lies 1.2 Å off the site.", "At a charge of −3 it can rearrange, but the best such structure that was found misses being stable by 0.67 eV where it comes nearest: it has 3 N at 1.94 to 2.22 Å and 1 B at 2.17 Å, where B had 3 N at 1.44 Å, and lies 0.9 Å off the site, and one N atom has moved 1.1 Å off its site.", "The defect's own relaxation in HSE06 gained 0.01 eV at +1, 0.03 eV at 0, 0.04 eV at −1, 0.02 eV at −2 and 0.03 eV at −3. With self-interaction taken out, the study in r²SCAN traps a hole 2.54 eV from the valence-band top, at a charge of 0. Methods can differ by half an eV or more on such a carrier, even on one structure.", "At a charge of 0 the defect can capture an electron from the conduction-band bottom, which frees 3.60 eV. The atoms then move, by 1.8 amu^½ Å in mass-weighted distance, and give 0.59 eV to phonons, so the emission peaks at 3.01 eV. That relaxation includes its change of +0.03 eV from the first supercell to the larger one in r²SCAN+rVV10, since that cell changed the two charges' energies unequally. Of the first supercell's 0.56 eV, 0.14 eV is the correction for the cell's size, mostly for the ions' polarisation beyond it. The motion and its forces are only those within the cell. By the forces that set off that motion, the phonons' mean energy is 129 meV. That makes the band 0.65 eV wide at half its height in the cold, and 0.66 eV at 300 K. The two states' parabolas cross 3.8 eV up, which is the classical barrier to capture without light. Any error in HSE06's gap passes into these energies. Stiff modes rule the phonons' mean energy, and far softer ones the atoms' motion, so that Huang–Rhys factor can't be trusted. This hybrid's light, as it's calculated here, wasn't checked against measurement.", "HSE06 often makes so wide a gap too narrow, by a few tenths of an eV or, in the widest, by over 2 eV, so levels may lie further from one edge or both than is given, and one just inside the true gap may be missed.", "The search can miss holes that are trapped on separate anions, and the hybrid was given a further start for them only where its notes say so, on one choice of atoms. So a state with several holes may lie lower than any here, by some tenths of an eV or more, which would move or add levels on the valence band's side."], "on DD-RSH-CAM": ["Our DFT code then relaxed the perfect cell and six of the defect's structures in DD-RSH-CAM, on the same lattice but without dispersion forces. The perfect cell's atoms hardly moved. The valence-band top is the perfect cell's highest level, moved by DD-RSH-CAM's step from its k-point to the true top, and the gap of 6.7 eV is DD-RSH-CAM's by our DFT code. DD-RSH-CAM's share of exact exchange falls from 100% at short range to 26% at long range, which is the inverse of the crystal's electronic permittivity, and is half way between at 0.3 Å.", "The study in r²SCAN has these doubts. At a charge of +1 the second hole comes out 1.88 eV less deep than the first, but from plain r²SCAN, which tends to spread such carriers. So that charge may well lie lower, and its energy and levels aren't settled. The hybrid started only from its structures, so a level beside a charge of +1 isn't settled here either.", "At each structure's end our DFT code searched for a lower electronic state, with the net spin free. The atoms were held in that search, so it can miss a state that is lower only once they have moved. For the states that count it found none more than 0.03 eV lower.", "With r²SCAN+rVV10, VASP also relaxed the states that are stable or nearly so in a larger supercell, of 200 atoms whose images lie 12.5 Å apart, and corrected them likewise. That changed their energies by −0.07 eV at +1, −0.07 eV at 0 and +0.04 eV at −1. DD-RSH-CAM wasn't run in that cell, and its energies at those charges are given the same changes. A still larger cell might move a level by up to as much again, either way. Any other charge takes the change of the nearest one that was repeated without a trapped carrier. Where its own hole is spread and not trapped, that state takes the change of the one without it.", "As the Fermi level rises through the gap, the defect's charge seems to go from +1 to 0, then −1. (+1/0) isn't settled, and came out 1.51 eV above the valence-band top and 5.22 eV below the conduction-band bottom. (0/−1) lies 2.58 eV above the valence-band top and 4.15 eV below the conduction-band bottom.", "Counting from the valence-band top, the study from r²SCAN+rVV10's energies, in HSE06's gap of 5.5 eV, has (+1/0) unsettled at 0.66 eV; (0/−1) at 2.54 eV. That puts (0/−1) 2.97 eV below HSE06's conduction-band bottom. That study's energy at a charge of 0 isn't plain r²SCAN's, whose self-interaction tends to spread a carrier. The trapped hole's energy is taken from its orbital, as calculated in the same structure without that carrier. Not all of that study's levels are settled.", "At a charge of −1, it has 4 N at 1.84 to 2.24 Å, where B had 3 N at 1.44 Å, and lies 1.0 Å off the site. At a charge of 0, with one unpaired electron and 64% of the atoms' spin on one N, it has 4 N at 1.86 to 2.13 Å, where B had 3 N at 1.44 Å, and lies 1.1 Å off the site. At a charge of +1, with two unpaired electrons and 76% of the atoms' spin on three N, it has 4 N at 1.94 to 2.05 Å, where B had 3 N at 1.44 Å, and lies 1.2 Å off the site.", "At a charge of −3 it can rearrange, but the best such structure that was found misses being stable by 0.05 eV where it comes nearest: it has 3 N at 1.95 to 2.20 Å and 1 B at 2.19 Å, where B had 3 N at 1.44 Å, and lies 0.9 Å off the site, and one N atom has moved 1.1 Å off its site.", "The defect's own relaxation in DD-RSH-CAM gained 0.04 eV at +1, 0.10 eV at 0, 0.11 eV at −1, 0.08 eV at −2 and 0.11 eV at −3. With self-interaction taken out, the study in r²SCAN traps a hole 2.54 eV from the valence-band top, at a charge of 0. Methods can differ by half an eV or more on such a carrier, even on one structure.", "At a charge of 0 the defect can capture an electron from the conduction-band bottom, which frees 4.15 eV. The atoms then move, by 1.5 amu^½ Å in mass-weighted distance, and give 0.73 eV to phonons, so the emission peaks at 3.42 eV. That relaxation includes its change of +0.03 eV from the first supercell to the larger one in r²SCAN+rVV10, since that cell changed the two charges' energies unequally. Of the first supercell's 0.70 eV, 0.14 eV is the correction for the cell's size, mostly for the ions' polarisation beyond it. The motion and its forces are only those within the cell. By the forces that set off that motion, the phonons' mean energy is 130 meV, and so the Huang–Rhys factor is 5.6. That makes the band 0.73 eV wide at half its height in the cold, and 0.73 eV at 300 K. The two states' parabolas cross 4.0 eV up, which is the classical barrier to capture without light. Any error in DD-RSH-CAM's gap passes into these energies. Stiff modes rule the phonons' mean energy, so the Huang–Rhys factor is a lower bound. This hybrid's light, as it's calculated here, wasn't checked against measurement.", "The search can miss holes that are trapped on separate anions, and the hybrid was given a further start for them only where its notes say so, on one choice of atoms. So a state with several holes may lie lower than any here, by some tenths of an eV or more, which would move or add levels on the valence band's side."]}, "run_times": ["HSE06 single point, with a search for lower states, in our DFT code (96 atoms): 127 s on 8 vCPUs (AMD EPYC).", "HSE06 relaxation, with a search for lower states, in our DFT code (96 atoms): 59 s on 8 vCPUs (AMD EPYC).", "HSE06 band edges of the host in our DFT code (4 atoms): 4 s on 16 vCPUs (AMD EPYC).", "HSE06 relaxation, with a search for lower states, in our DFT code, 6 runs (96 atoms): 12 to 31 s each on one H200.", "DD-RSH-CAM single point, with a search for lower states, in our DFT code (96 atoms): 214 s on 8 vCPUs (AMD EPYC).", "DD-RSH-CAM relaxation, with a search for lower states, in our DFT code (96 atoms): 92 s on 8 vCPUs (AMD EPYC).", "DD-RSH-CAM band edges of the host in our DFT code (4 atoms): 5 s on 16 vCPUs (AMD EPYC).", "DD-RSH-CAM relaxation, with a search for lower states, in our DFT code, 6 runs (96 atoms): 19 to 47 s each on one H200.", "HSE06 single point, with a search for lower states, in our DFT code (96 atoms): 8 s on one H200.", "DD-RSH-CAM single point, with a search for lower states, in our DFT code (96 atoms): 10 s on one H200.", "HSE06 single point of a reference in our DFT code, 2 runs (2 to 12 atoms): 19 to 49 s each on 8 vCPUs (AMD EPYC).", "r²SCAN+rVV10 single point, with a search for lower states, in our DFT code, 4 runs (96 atoms): 25 to 86 s each on 8 vCPUs (AMD EPYC).", "r²SCAN+rVV10 single point of a reference in our DFT code, 2 runs (2 to 12 atoms): 4 to 7 s each on 8 vCPUs (AMD EPYC)."]}